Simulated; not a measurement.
{"formula": "Na2MnIn2O6", "space_group": "C2/m", "property": "relaxed structure and formation energy", "method": {"name": "r²SCAN+U (U = 1.7 eV on Mn)", "program": "dft", "known_error": "On oxides and halides with a U in our tests, it missed measured formation enthalpies by 0.03 eV per atom and volumes by 1% on average. Its competing phases and elements may have used any of our builds. Put on one zero, their energies agreed within 0.13 meV per atom in nine of ten, but about one magnetic run in fifty ended in another state."}, "notes": ["A learned potential took the relaxation's first steps, and DFT finished it. No distortion of lower symmetry was looked for, except any that an order of spins or orbitals brings, so the crystal may be unstable against one.", "The hull is built from a list of measured and predicted phases of these elements, in the same method. Most of those were relaxed by a learned potential and then loosely by DFT, which in a few left the potential's cell as it was.", "The energies of the metals with a U, and of O₂, F₂ and Cl₂, each have a shift that is fitted to measured formation enthalpies.", "A label such as O1 counts that element's sites, in the structure's order.", "The formation energy is relative to bcc Na, Mn's fitted energy, tetragonal In and O₂'s fitted energy.", "Our list of phases has no other structure of this formula, so none was compared.", "Its gap is called direct or indirect in the zone of the magnetic cell, which is twice as large as the crystal's primitive cell and folds its bands.", "In our tests on oxides, the gap in r²SCAN with a U missed measured ones by 0.5 eV on average, and was about as often too wide as too narrow.", "r²SCAN+U can choose the wrong magnetic order, or give one to a crystal that really has none."], "structure": {"cell": {"a": 5.448, "b": 9.307, "c": 5.754, "beta": 107.08}, "sites": [["Na", "4g", 0, 0.1609, 0], ["Mn", "2c", 0, 0, 0.5], ["In", "4h", 0, 0.3357, 0.5], ["O", "4i", 0.2338, 0, 0.3064], ["O", "8j", 0.2089, 0.1531, 0.6954]], "relaxed_in": "r²SCAN+U (U = 1.7 eV on Mn)", "before_relaxation": {"source": "a calculated one from the Alexandria database", "space_group": "C2/m", "cell": {"a": 5.527, "b": 9.449, "c": 5.859, "beta": 106.78}, "sites": [["Na", "4g", 0, 0.1601, 0], ["Mn", "2c", 0, 0, 0.5], ["In", "4h", 0, 0.3356, 0.5], ["O", "4i", 0.236, 0, 0.3069], ["O", "8j", 0.2081, 0.1537, 0.6954]]}}, "values": {"formation_energy_eV_per_atom": -1.896, "energy_above_hull_meV_per_atom": 56, "band_gap_eV": 2.56, "gap_is_direct": false, "least_direct_gap_eV": 2.62, "density_g_per_cm3": 5.08, "volume_Å3_per_atom": 12.68, "magnetic_order": "antiferromagnetic", "kind_of_order_is_decided_in_this_method": true, "net_moment_μB_per_formula_unit": 0.0, "dimensions_of_bonding": 3, "is_polar": false, "nearest_neighbours_Å": {"Mn–O": 1.92, "In–O": 2.17, "Na–O": 2.35}, "neighbours": {"Na": "6 O (2 at 2.35, 2 at 2.38 and 2 at 2.64 Å) [NaO₆ octahedron, uneven bonds, angles 73 to 105°]", "Mn": "6 O (2 at 1.92 and 4 at 1.96 Å) [MnO₆ octahedron, angles 87 to 93°]", "In": "6 O (2 at 2.17, 2 at 2.18 and 2 at 2.20 Å) [InO₆ octahedron, angles 76 to 100°]", "O1": "1 Mn at 1.92 Å, 2 In at 2.18 Å and 2 Na at 2.38 Å", "O2": "1 Mn at 1.96 Å, 2 In at 2.17 and 2.20 Å and 2 Na at 2.35 and 2.64 Å"}, "shortest_distances_of_other_pairs_Å": {"Na–Na": 3.0, "In–In": 3.06, "Mn–In": 3.12, "Na–Mn": 3.24, "Na–In": 3.3}, "lowest_mixture_of_other_formulas": [{"formula": "NaInO2", "space_group": "R-3m", "share_of_atoms": 0.485, "formation_energy_eV_per_atom": -1.954, "structure_is_from": "the Materials Project"}, {"formula": "Na2Mn3O7", "space_group": "P-1", "share_of_atoms": 0.364, "formation_energy_eV_per_atom": -1.953, "structure_is_from": "the Materials Project"}, {"formula": "In2O3", "space_group": "Ia-3", "share_of_atoms": 0.151, "formation_energy_eV_per_atom": -1.94, "structure_is_from": "the Materials Project"}], "energy_above_that_mixture_meV_per_atom": 56}, "notes_on_the_results": {"notes": ["Through its 6 O, Na shares edges with 3 Na, 2 Mn and 4 In, and corners with 2 Mn and 4 In. Through its 6 O, Mn shares edges with 4 Na and 6 In, and corners with 4 Na. Through its 6 O, In shares edges with 4 Na, 3 Mn and 3 In, and corners with 4 Na.", "Occupations of the d shells' natural orbitals, out of 1 for each spin, with U = 1.7 eV on Mn: Mn, majority 0.99 × 3, 0.52, 0.51 and minority 0.32, 0.31, 0.10 × 3."]}, "run_times": {"relaxation_and_ground_state": ["The learned potential PET-OMat, first guess at the structure, which DFT may not use (11 atoms): 8 s on 4 vCPUs (AMD EPYC).", "r²SCAN+U single point, 8 runs: from 9 s (11 atoms, 84 k-points, light settings) to 22 s (22 atoms, 42 k-points, spin-polarised, light settings) on 4 vCPUs (Intel Xeon), summing to 2.1 min.", "r²SCAN+U single point, 6 runs (spin-polarised): from 10 s (11 atoms, 288 k-points) to 41 s (22 atoms, 144 k-points) on 16 vCPUs, summing to 1.9 min.", "r²SCAN+U relaxation (11 atoms, 80 k-points, spin-polarised, 6 steps): 9 s on 16 vCPUs (AMD EPYC).", "r²SCAN+U single point with band energies, 3 runs (22 atoms, 144 k-points, spin-polarised): from 27 s (bands at 15 k-points) to 57 s (bands at 157 k-points) on 16 vCPUs (Intel Xeon), summing to 2.3 min.", "Together these used 77 vCPU-minutes."]}}